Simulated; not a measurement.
{"formula": "LaGdCu2O4", "space_group": "P-3m1", "property": "band gap", "method": {"name": "HSE06, without phonons or spin–orbit coupling", "program": "dft", "known_error": "In our tests on 80 compounds of Cu or Ag, HSE06 missed the measured gap by 0.35 eV on average, and was usually too narrow."}, "notes": ["Whether the gap is direct is judged in the zone of the magnetic cell, which is 4 times as large as the crystal's primitive cell and folds its bands.", "HSE06 with spin–orbit coupling isn't set up here for magnets.", "The remaining notes are on the crystal's structure and ground state.", "r²SCAN binds monovalent Cu in oxides too weakly against divalent Cu and the metal, by about 0.1 eV for each Cu atom in our test against measurement. So it makes Cu₂O unstable against CuO and Cu, though the real one is stable.", "r²SCAN can choose the wrong magnetic order, or give one to a crystal that really has none."], "structure": {"cell": {"a": 3.735, "c": 11.3}, "sites": [["La", "1a", 0, 0, 0], ["Gd", "1b", 0, 0, 0.5], ["Cu", "2d", "1/3", "2/3", 0.2553], ["O", "2d", "1/3", "2/3", 0.0961], ["O", "2d", "1/3", "2/3", 0.4143]], "relaxed_in": "r²SCAN", "starting_structure": "a calculated one from the Open Quantum Materials Database"}, "values": {"band_gap_eV": 3.86, "gap_type": "indirect", "least_direct_gap_eV": 3.93, "band_gap_with_spin_orbit_eV": null}, "ground_state": {"method": "r²SCAN", "program": "dft", "energy_above_hull_meV_per_atom": 39, "band_gap_eV": 2.8, "magnetic_order": "antiferromagnetic"}, "run_times": {"this_property": ["HSE06 single point with band energies (32 atoms, 18 k-points, bands at 8 k-points, spin-polarised): 71 s on 32 vCPUs (AMD EPYC)."]}}